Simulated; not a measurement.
{"film": "amorphous InGaZnO₄ of low density (4.75 g/cm³)", "defect": "one added H", "method": "Plane-wave PAW DFT in VASP 6.6.1, with the potentials In_d, Ga_d_GW, Zn, O and H, at 450 eV, in a periodic amorphous cell of about 72 metal atoms, made self-consistent at the one k-point (¼, ¼, ¼). Each run begins with a rough one in PBEsol, which in a charged cell gives a BRMIX warning, as it starts from neutral atoms. Every run is a single point at a structure that r²SCAN relaxed in our DFT code, in a cell that a learned potential had quenched. A defect's structure is a minimum from a search about one site. It needn't be the lowest there, nor its charge the stable one. The cell has one defect for about 100 O, and a uniform background cancels any charge. Its O are matched to the perfect film's by the least movement, which also names any vacant site, and a distance from the defect is from the nearest of that site and its H. r²SCAN and LAK are meta-GGAs, and HSE06 is a screened hybrid. A shift is a core electron's binding energy, as XPS sees it, less its element's mean in the perfect cell. An initial-state shift has no hole, and is that of the depth of r²SCAN's 1s level, for the metals too. A shift with the hole comes from the cost in total energy of taking an electron from one atom's O 1s, In 3d, Ga 2p or Zn 2p shell and out of the cell, while the valence electrons relax, without spin, and the atoms and the other core electrons are held. That cost less the 1s level's depth is set against its mean over eight O, or two atoms of that metal, drawn at random from the perfect cell, and the difference is added to the initial-state shift. A defect's cell is aligned with the perfect one on the levels of the half of the atoms that lie furthest from the defect. The atoms described are any hydroxyl's O, the nearest metal to any H on metal and, where electrons are trapped, the nearby metal or pair of metals whose spheres gain most s electrons in r²SCAN. Beside an H, those must also match the metals that hold the electrons in our DFT code. If that leaves no O or no metal, the most changed one is added, which is that within 4 Å whose 1s level the defect moves most, up or down. In, Ga and Zn count as bonded to O within 2.65, 2.35 and 2.5 Å, and to H within 2.45, 2.2 and 2.25, and H to O within 1.3.", "film's_making": "The film is modelled by 8 cubic, periodic and stoichiometric cells of 168 atoms, with no surface and no hydrogen of their own. A learned potential cooled each from a melt, at 10 K/ps from 1,900 to 700 K, in a swollen box that it then released, which left it less dense, with wider voids. r²SCAN relaxed the cells to zero pressure, though a cube keeps a shear stress of about 1 GPa, and aged them: it put a vacancy (neutral, and +2) or a proton at each O, or a hydride beside each metal atom, relaxed, undid that and relaxed again, and kept any form that was over 0.04 eV lower with no O–O or metal–metal bond. A wider search can still find lower ones. A sputtered or ALD film isn't made so, and its structure may differ.", "known_errors": "An initial-state shift can have the wrong sign beside a defect: in our first 450 or so defects, r²SCAN's hole added 0.4 to 1.0 eV at a hydroxyl, and took 0.3 to 1.0 eV from a metal with trapped electrons, 0.2 ± 0.1 from a hydride's metal and 0.1 ± 0.2 from an O beside a vacancy. Beside a charged defect that was alone, with no free carriers, the shifts would be roughly 0.2 eV higher for each positive charge and lower for each negative one, which can be 100% of them, and that isn't added. The few drawn atoms leave the zero of the shifts with a hole unsure by about 0.04 eV, or 8% of a shift of 0.5 eV. In five defects' cells, a cutoff of 600 eV or four k-points moved r²SCAN's shifts by at most 0.01 eV, or 2% of their mean size. Between gases, such shifts were within about 5% of those of PySCF with all electrons, though each metal had only two or three gases. No larger cell was tried, and no second code has repeated a film.", "lab_check": "Against hydroxyls' measured O 1s shifts in eight crystalline hydroxides and oxyhydroxides, r²SCAN's were 14% (0.16 eV) off on average, mostly too small, which passes our bar of 25%. LAK's and HSE06's were 12% off. In amorphous InGaZnO₄, ZnGa₂O₄ and ZnAl₂O₄, seven separations of O 1s from a metal's line, less the same in that metal's own oxide, were 92% (0.23 eV) off in r²SCAN, which misses that bar, though the sources themselves scatter by 0.1 to 0.3 eV. The shifts of metal–metal bonds in GaSe and InSe had the right sign and were 33% too small, but are too few for a test. No shift at a vacancy or a hydride was checked.", "series": "XPS shifts: added H atoms in amorphous InGaZnO₄ of low density (4.75 g/cm³)", "cell": {"name": "cell 3, site 119", "atoms_with_no_defect": "In24 Ga24 Zn24 O96", "side_Å": 13.65, "film's_density_g/cm³": 4.75}, "charge": "−1", "hydrogen_is": "a hydroxyl", "atoms_within_4_Å_of_the_defect_or_described_below,_by_their_numbers_in_this_cell,_xyz_in_Å": "H 168: 0.00 0.00 0.00; O 119: 0.84 0.45 0.20; Zn 55: 0.17 2.00 1.50; O 75: -1.67 1.65 1.08; In 8: 2.34 -1.12 0.30; Zn 69: 1.36 1.95 -1.14; O 112: -1.24 -2.22 -1.03; In 15: -2.19 -1.64 1.19; Zn 63: 0.13 -1.79 2.46; O 145: 1.13 -2.69 0.90; O 130: 2.39 -0.77 -1.98; O 85: 0.14 3.20 -0.32; Zn 54: 1.00 -0.20 -3.28; Ga 42: 0.06 -3.40 -0.51; In 11: -1.95 2.84 -0.62; O 118: 2.42 -0.97 2.46; O 76: 1.06 1.70 -3.01; O 150: -2.95 1.37 -1.83; O 83: -0.79 -0.67 -3.64; O 164: 1.49 2.09 2.82; Ga 46: -1.75 -1.97 -2.77; O 90: 3.22 2.03 -0.77; O 95: -3.82 -0.81 0.14", "about_this_form": ["In r²SCAN this form's highest filled level lies over the conduction edge or within 0.3 eV of it, so in a larger cell the band may take its electrons.", "Its H is bonded as at charge +1, and metals nearby trap the two further electrons. Except in Ga-rich films with no In, such forms nearly always lie over their site's form at +1 in HSE06, even with the Fermi level at the conduction edge."], "atoms": [{"line": "O 1s of atom 119", "is": "a hydroxyl's O", "neighbours_(and_how_many_O_each_metal_has)": "Zn at 2.08 Å (4 O), Zn at 2.13 Å (4 O), In at 2.17 Å (5 O); H at 0.971 Å", "from_the_defect_Å": 0.97, "in_the_perfect_film": "Zn at 1.95 Å (4 O), Zn at 2.00 Å (4 O), Zn at 2.05 Å (4 O), In at 2.06 Å (6 O)", "moved_from_there_Å": 0.86, "initial-state_shift_in_r²SCAN_eV": 1.14, "of_which_the_change_from_the_perfect_film_eV": 1.43, "shift_with_the_hole_eV": {"r²SCAN": 1.67, "LAK": 1.76, "HSE06": 1.67}}, {"line": "In 3d of atom 15", "is": "a metal with a share of the trapped electrons", "neighbours": "O at 2.10, 2.14, 2.33 and 2.48 Å; nearest metal Zn at 2.66 Å", "from_the_defect_Å": 2.98, "in_the_perfect_film": "O at 2.04, 2.06, 2.15, 2.18 and 2.27 Å; nearest metal Ga at 2.94 Å", "moved_from_there_Å": 0.27, "s_electrons_gained_in_r²SCAN": 0.21, "initial-state_shift_in_r²SCAN_eV": -0.21, "of_which_the_change_from_the_perfect_film_eV": -0.47, "shift_with_the_hole_eV": {"r²SCAN": -0.91, "LAK": -0.88, "HSE06": -1.05}}], "other_atoms_within_4_Å": {"columns": "the atom (and its neighbours), its distance from the defect in Å, its initial-state shift in r²SCAN, and the change in that from the perfect film, in eV", "rows": ["Zn 55 (4 O) 2.50 0.55 0.34", "O 75 (InGaZn) 2.58 0.03 -0.08", "In 8 (5 O, was 6 O) 2.61 0.42 0.14", "Zn 69 (4 O) 2.64 -0.06 0.35", "O 112 (InGa2) 2.74 -0.07 -0.23", "Zn 63 (4 O) 3.05 0.27 0.47", "O 145 (In2GaZn) 3.06 0.04 -0.30", "O 130 (In2Zn2) 3.20 0.24 0.40", "O 85 (In2Zn2) 3.22 0.20 0.23", "Zn 54 (4 O) 3.43 0.03 0.17", "Ga 42 (4 O) 3.44 -0.44 -0.53", "In 11 (5 O) 3.50 0.23 0.07", "O 118 (In2Zn2) 3.58 -0.24 -0.34", "O 76 (GaZn2) 3.61 0.04 0.17", "O 150 (InGa2) 3.73 0.34 0.00", "O 83 (GaZn2) 3.79 -0.70 -0.04", "O 164 (GaZn2) 3.81 0.01 0.23", "Ga 46 (4 O) 3.82 -0.43 -0.06", "O 90 (In2Zn2) 3.89 0.14 0.35", "O 95 (InGa2) 3.91 -0.15 -0.29"]}, "initial-state_shifts_in_r²SCAN_of_the_cell's_95_O_other_than_a_hydroxyl's": {"mean_change_from_the_perfect_film_of_the_12_within_4_Å_eV": 0.01, "greatest_eV": {"here": 0.62, "at_the_same_sites_in_the_perfect_film": 0.85}, "number_over_+0.8_eV": {"here": 0, "at_the_same_sites_in_the_perfect_film": 1}}, "rough_addition_to_the_shifts_beside_the_defect_if_it_were_alone,_with_no_background_or_free_carriers,_as_a_point_charge_in_the_film's_calculated_static_permittivity_eV": -0.31, "mean_seconds_for_one_hole_on_16_vCPUs,_with_the_last_two_starting_from_r²SCAN's_orbitals": {"the start in PBEsol": 253, "r²SCAN": 453, "LAK": 540, "HSE06": 2321}, "run_times": ["r²SCAN ground state, with core levels and field gradients, in VASP, 2 runs (168 to 169 atoms): 483 to 928 s each on 16 vCPUs (AMD EPYC, Intel Xeon).", "single points with a core hole in r²SCAN, then LAK, then HSE06, in VASP, 2 runs (169 atoms): 2,855 to 4,283 s each on 16 vCPUs (AMD EPYC).", "LAK ground state, with core levels and field gradients, in VASP (169 atoms): 1,002 s on 16 vCPUs (AMD EPYC).", "HSE06 ground state, with core levels and field gradients, in VASP (169 atoms): 4,414 s on 16 vCPUs (AMD EPYC)."]}